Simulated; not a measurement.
{"formula": "Sn", "space_group": "Fd-3m", "property": "the optical frequencies, with the atoms that move in each", "method": {"name": "lattice dynamics at Γ, starting from the crystal as relaxed in BLYP", "program": "our DFT code", "run_in": "BLYP", "as_run": ["Our DFT code calculated the vibrations at Γ by perturbation theory in BLYP, for the relaxed crystal."], "in_general": "The harmonic frequencies at the zone centre of the primitive cell are calculated in the ground state's own method and magnetic order, for a metal or an insulator. They leave out the longitudinal shift, anharmonicity and the rest of the zone, so they can't show that a crystal is stable. Against 15 or more crystals' measurements, r²SCAN's and HSE06's highest frequency was typically 2 or 3% off, more if soft. Our DFT code gives the force constants, or VASP the forces on displaced atoms, from which our own scripts take them. The scripts impose the crystal's symmetry and the acoustic sum rule, and find the modes."}, "notes": ["Our DFT code calculated the vibrations at Γ by perturbation theory in BLYP, for the relaxed crystal."], "structure": {"origin_choice": 2, "cell": {"a": 6.81}, "sites": [["Sn", "8a", 0.125, 0.125, 0.125]], "relaxed_in": "BLYP", "starting_structure": "a measured one from the Crystallography Open Database"}, "values": {"lowest_optical_vibration_at_Γ_in_cm⁻¹": 158, "highest_vibration_at_Γ_without_the_longitudinal_shift_in_cm⁻¹": 158}, "notes_on_the_results": {"notes": ["Optical vibrations at Γ in cm⁻¹: 158 (×3).", "The root mean square of all the frequencies at Γ, with the three acoustic ones as zero, is 112 cm⁻¹."]}, "run_times": {"this_calculation": ["Our DFT code, BLYP DFPT Γ-point phonons with their ground state (2 atoms, 14×14×14 k-mesh): 21 s on 4 vCPUs (Intel Xeon)."]}}